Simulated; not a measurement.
{"formula": "Rb2KBi2Cl9", "space_group": "P321", "property": "spin–orbit splittings at the band edges", "method": {"name": "r²SCAN with spin–orbit coupling", "program": "dft", "known_error": "In our tests on 11 semiconductors with no atom heavier than tellurium, r²SCAN's split-off energies were typically 5% under the measured ones (in Carrier and Wei, arXiv:cond-mat/0403409), while its gaps are usually too narrow, and its spin splittings have had only one test against measurement (Sakano et al., arXiv:1205.3005)."}, "notes": ["The bands, and so the gap, were made self-consistent with spin–orbit coupling, with no atom moved.", "Coordinates of k are in the reciprocal axes of the conventional cell.", "The remaining notes are on the crystal's structure and ground state.", "Without spin–orbit coupling, the gap in r²SCAN+rVV10 of a compound of Pb, Bi or Po can be far wider than the real one, as it is in PbTe and Bi₂Te₃.", "With spin–orbit coupling a gap in r²SCAN+rVV10 is usually too narrow, so it needn't be nearer the real one than the gap without."], "values": {"r²SCAN_gap_without_the_coupling_eV": 3.65, "r²SCAN_gap_with_the_coupling_eV": 2.48, "valence_top_at": "Γ", "conduction_bottom_at": "near k = (0.04, 0, 0.5)", "valence_spin_splitting_meV": 0, "valence_spin_splitting_coefficient_α_eV_Å": "under 0.05", "conduction_spin_splitting_meV": 20, "conduction_spin_splitting_coefficient_α_eV_Å": 0.25}, "structure": {"cell": {"a": 7.452, "c": 9.341}, "sites": [["Rb", "2d", "1/3", "2/3", 0.356], ["K", "1a", 0, 0, 0], ["Bi", "2d", "1/3", "2/3", 0.815], ["Cl", "3e", 0.4168, 0, 0], ["Cl", "6g", 0.1271, 0.7925, 0.6641]], "relaxed_in": "r²SCAN+rVV10", "starting_structure": "a calculated one, made by putting other elements into a structure from the Materials Project or the Crystallography Open Database and relaxing it with the learned potential PET-OMat"}, "ground_state": {"method": "r²SCAN+rVV10", "program": "dft", "energy_above_hull_meV_per_atom": 44, "magnetic_order": "none"}, "notes_on_the_results": {"notes": ["Without the coupling, neither edge is a threefold level that lies clear of the other bands, so no split-off energy is given.", "Spins at the valence edge: the band's two branches lie within 1 meV of each other. Near Γ they have no splitting that is linear in k, or one with a coefficient under 0.05 eV Å. The fit gives about 0.028, which is too small to be resolved here.", "Spins at the conduction edge: the band's two branches lie 20 meV apart. The edge lies 0.041 Å⁻¹ from A, where time reversal makes them meet, and 4.1 meV lower than the band there. Near A they part by 2αk, with a linear coefficient α of 0.25 eV Å in every direction. The spins point towards the point or away from it, in a radial pattern. Their component along any one axis makes up at most 50% of their squared length, with each direction of k weighted by its splitting squared. But the spin–orbit field that splits the branches keeps less to one axis than the spins do, since they follow it more fully along some axes than along others. The field's share, which is the largest α² over the sum of α² along α's three principal axes, is 35%, and counts as the overall share. Rashba's pattern makes up 0% of the spins' squared length, with the same weights."]}, "run_times": {"this_property": ["r²SCAN single point, 2 runs (14 atoms): 17 s (18 k-points) and 32 s (100 k-points) on 4 vCPUs (Intel Xeon).", "r²SCAN single point with band energies, 2 runs (14 atoms, 18 k-points): 27 s (bands at 14 k-points) and 32 s (bands at 24 k-points) on 4 vCPUs (Intel Xeon).", "r²SCAN+SOC single point with band energies (14 atoms, 18 k-points, with a search for the band edges over many further k-points): 51 s on 16 vCPUs (Intel Xeon).", "Together these used 21 vCPU-minutes."]}}